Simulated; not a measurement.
{"formula": "AgMgIrF6", "space_group": "P-31c", "property": "refractive index and optical absorption", "method": {"name": "r²SCAN with spin–orbit coupling, by independent particles, with the shift that would give HSE06's gap without the coupling, and without excitons, local fields or phonons", "program": "dft", "known_error": "In our tests it missed 15 measured gaps of compounds of Tl, Pb or Bi by 0.4 eV on average, mostly too low, and eight refractive indices were 4% too high."}, "notes": ["Each transition is smeared by 0.1 eV, which limits how well an onset is placed.", "If this gap lies between the filled and the empty d levels of Ir, excitations within that shell can absorb light far below it.", "The onsets share the error of HSE06's gap. We have no test on such crystals, and in our tests on nine compounds of Pd, Pt or Ir without moments, none an oxide, fluoride or chloride, HSE06 missed the measured gap by 0.3 eV on average, either way.", "The remaining notes are on the crystal's structure and ground state.", "r²SCAN puts Cu's and Ag's filled d levels too high, so such a compound's gap is typically 1 to 2 eV too narrow, and can close.", "With spin–orbit coupling a gap in r²SCAN is usually too narrow, so it needn't be nearer the real one than the gap without."], "structure": {"cell": {"a": 5.311, "c": 10.401}, "sites": [["Ag", "2b", 0, 0, 0], ["Mg", "2c", "1/3", "2/3", 0.25], ["Ir", "2d", "2/3", "1/3", 0.25], ["F", "12i", 0.0028, 0.3584, 0.1488]], "relaxed_in": "r²SCAN", "starting_structure": "a calculated one from the Alexandria database"}, "values": {"refractive_index_at_long_wavelengths": 1.6, "electronic_permittivity": 2.55, "refractive_index_at_589_nm": 1.62, "refractive_index_at_589_nm_by_polarisation": {"across c": 1.62, "along c": 1.6}, "birefringence_at_long_wavelengths": 0.02, "birefringence_at_589_nm": 0.019, "abbe_number": 42, "onset_of_direct_absorption_at_1_per_μm_eV": 4.03, "onset_above_band_gap_eV": 0.31, "onset_of_direct_absorption_at_10_per_μm_eV": 5.29, "direct_absorption_at_589_nm_per_μm": 0, "efficiency_of_an_ideal_solar_cell_0.5_μm_thick_by_direct_absorption_percent": 0.0}, "ground_state": {"method": "r²SCAN", "program": "dft", "energy_above_hull_meV_per_atom": 59, "magnetic_order": "none"}, "notes_on_the_results": {"notes": ["Every transition is moved up by 1.51 eV, which without the coupling would make the least direct gap 4.05 eV, as in HSE06. The coupling narrows r²SCAN's least direct gap by 0.32 eV, to 2.22 eV, which the shift makes 3.73 eV. It narrows r²SCAN's band gap by 0.32 eV, and the same change turns the 4.05 eV in HSE06 into 3.73 eV.", "Direct absorption that is under 1 per μm, but can still matter in a thick piece, begins at the least direct gap of 3.73 eV.", "Up to 11 eV, the mean ε₂, smoothed by 0.1 eV, has peaks of 0.96 at 5.5 eV and 3.9 at 9.7 eV.", "Without the coupling, by the same functional and shift, absorption would reach 1 per μm at 4.28 eV, which is 0.23 eV above its band gap of 4.05 eV; the index at 589 nm would be 1.62; the Abbe number would be 41.0; a film's efficiency would be 0.0%."]}, "run_times": {"this_property": ["r²SCAN single point (18 atoms, 48 k-points): 8 s on 4 vCPUs (AMD EPYC).", "HSE06 single point with band energies (18 atoms, 48 k-points, bands at 4 k-points): 34 s on 16 vCPUs (AMD EPYC).", "r²SCAN+SOC single point with band energies (18 atoms, 48 k-points, with a search for the band edges over many further k-points): 17 s on 16 vCPUs (AMD EPYC).", "r²SCAN+SOC single point with independent-particle optics (18 atoms, 75 k-points, 4,800-point k-mesh for the optics, 306 bands): 27 min on 16 vCPUs (Intel Xeon).", "r²SCAN single point with independent-particle optics (18 atoms, 75 k-points, 4,800-point k-mesh for the optics, 153 bands): 85 s on 16 vCPUs (AMD EPYC).", "r²SCAN single point with independent-particle optics (18 atoms, 75 k-points, 153 bands, k·p interpolation between the k-points): 60 s on 4 vCPUs (AMD EPYC).", "Together these used 7.9 vCPU-hours."]}}